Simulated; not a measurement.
{"formula": "DyTmH2Cl4", "space_group": "P-6m2", "property": "band gap", "method": {"name": "HSE06, without phonons or spin–orbit coupling", "program": "our DFT code"}, "notes": ["Real 4f levels can lie within the gap, and absorb light below it.", "The remaining notes are on the crystal's structure and ground state.", "Dy and Tm are calculated as trivalent, with their 4f electrons held in the core, so those moments and levels are left out. Their PAW files are pslibrary's, regenerated with an added f projector that was set by agreement with VASP.", "Tm's empty 4f level may really lie below the conduction band, and narrow the gap."], "values": {"band_gap_eV": 5.4, "gap_type": "direct", "valence_top_at": "Γ", "conduction_bottom_at": "Γ", "least_direct_gap_eV": 5.4}, "structure": {"cell": {"a": 3.678, "c": 12.932}, "sites": [["Dy", "1a", 0, 0, 0], ["Tm", "1b", 0, 0, 0.5], ["H", "1c", "1/3", "2/3", 0], ["H", "1f", "2/3", "1/3", 0.5], ["Cl", "2h", "1/3", "2/3", 0.3667], ["Cl", "2i", "2/3", "1/3", 0.1361]], "relaxed_in": "r²SCAN+rVV10", "starting_structure": "a calculated one from the Open Quantum Materials Database"}, "ground_state": {"method": "r²SCAN+rVV10", "program": "our DFT code", "energy_above_hull_meV_per_atom": 2, "band_gap_eV": 4.74, "magnetic_order_without_4f_moments": "none"}, "notes_on_the_results": {"on_the_method": {"known_error": "In our tests on ten ionic halides to which it gave 4 to 6 eV, HSE06 was 1.1 to 2.6 eV narrower than the measured band gap."}}, "run_times": {"this_property": ["Our DFT code, HSE06 single point (8 atoms, 50 k-points): 12 s on 16 vCPUs (Intel Xeon)."]}}